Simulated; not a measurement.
{"step": "CHCC* → CH* + C2*", "covered_by": "Si*, 18 in the cell, or 16.1 a nm²", "face": "CoSi₂(111)", "about": "Part of a network of reactions for the thermal atomic layer deposition of CoSi2 on itself. The slab was cut from the crystal at rev-vdW-DF2's lattice (a = 5.349 Å), and is 10.7 Å thick, with its lowest 50% of atoms held and Si outermost. In rev-vdW-DF2 it had the lowest surface energy of 18 endings of 9 low-index faces that aren't polar, each in its smallest cell, at chemical potentials midway between those of the film's equilibria with its two neighbouring solids. In rev-vdW-DF2's tests of this slab with Cl, CO and an adatom, a finer k-mesh than the energies' moved an energy of adsorption by up to 0.02 eV (1.6%), a wider cell (where the site was the same) by 0.01 eV (1.2%), and more held layers by 0.09 eV (7.5%), where the percentages are of those energies' mean size.", "method": "Plane-wave PAW DFT in our DFT code. rev-vdW-DF2 made the structures and vibrations, from starts that learned potentials proposed, and r²SCAN+rVV10, optB88-vdW and RPBE are single points on those structures. optB88-vdW is close kin to rev-vdW-DF2, so their agreement shows little. RPBE has no dispersion, so it binds large fragments too weakly, to the slab and to each other. A star marks what is adsorbed. Energies are electronic, with no zero-point energy unless they say so. PET-MAD ran with D3 dispersion. The slab is Co36Si72, with its lowest 54 atoms held, in a cell of 1.12 nm² by 30 Å, with a dipole correction. Its k-mesh is 2×2 shifted for structures and 3×3 shifted for energies, which are extrapolated from a Gaussian smearing of 0.2 eV. Each energy had a search for lower electronic states. rev-vdW-DF2's also tested for a magnet, and the other methods have spin only where it found one. In a bond or a structure the slab's atoms are marked (s) and the layer's (l), and z is from the slab's highest atom under the layer alone. Atoms count as bonded within 1.22 times the sum of their covalent radii plus 0.1 Å, and hollows of different stacking aren't told apart. Wavenumbers are with the slab held still, so by the reduced mass the stretch of a bond to one of its atoms is too low, by up to about half where that atom is much the lighter. The layer is held still too, so the stretch of a heavy atom's bond to one of its light atoms can be several times too low. The layer serves as the surface. Its atoms stay near their places in the lowest arrangement found in which all touch the slab, and none of the slab's moves by over about 1.8 Å. Each energy is taken against that layer alone. Whatever the equation names is added to the whole layer. Whether such a layer would form, or last at a process's temperature, isn't tested here. Each reactant and product is at its lowest found, in a cell of its own with the whole layer.", "the_layer_alone_in_rev-vdW-DF2": {"copies_by_their_bonds": {"Si to 1 Si": 9, "Si to 1 Co and 3 Si": 9}, "contacts_of_bonding_length_between_copies": {"Si–Si": 27}}, "search": "The learned potential PET-MAD began 18 scans and 40 guesses with the bonds half made, and refined the lowest. DFT tried 3 of its lowest paths, and a lower one may exist. Moves between sites are taken to be faster than the step.", "known_errors": ["Against 15 barriers of small molecules on Ru, Rh, Ir and NiAl, derived from measurements (three are those of functionals that match molecular beams, one of them RPBE), the mean absolute error was 0.41 eV (46% of the mean size) in rev-vdW-DF2, 0.50 (55%) in r²SCAN+rVV10, 0.35 (39%) in optB88-vdW and 0.16 (18%) in RPBE. On average rev-vdW-DF2 put the 7 from the gas 0.56 eV (77%) too low, the 5 splittings on the surface 0.29 eV (31%) too low and the 3 recombinations 0.28 eV (22%) too high. In rev-vdW-DF2, 29 differences between them of over 0.2 eV (0.87 on average) were 58% off, and 86% had the right sign. So rev-vdW-DF2 missed our pass mark (0.2 eV and 25%, with differences under 50% off and 85% right in sign). RPBE met it. Trends between faces are barely tested. No measured case had a halogen, a precursor or a large ligand, or was on Mo or a silicide.", "That check is of clean faces. Among spectators only two values were checked, water's binding among O on Ru and CO's barrier to burning among O on Rh (with 0.44 of a layer, against the measured 0.5), and the mean absolute error was 0.18 eV (20% of the mean size) in rev-vdW-DF2, 0.33 (37%) in r²SCAN+rVV10, 0.18 (21%) in optB88-vdW and 0.27 (30%) in RPBE. These are too few for a pass.", "A lower arrangement may exist. A fragment that is no step's reactant has seldom had such a start.", "Of 161 random states and tops on covered faces, a search twice as long from another seed found one lower by over 0.1 eV for 29 (18%), by 1.12 eV at most, and only a higher one for 25. It found one for 1 of the 2 that had none.", "In 14 random cases with no spin in the narrower cells, VASP's r²SCAN+rVV10 gave the saddles' heights over their two ends within 0.008 eV of this program's on average (1.0% of their mean size), and 0.04 eV at worst."], "outcome": "The top is a saddle that was converged on DFT's forces, with a negative curvature along its mode. DFT relaxations from its two sides gave the structures before and after it. Those could stop at 0.05 eV/Å, so either may be a shelf and no true minimum.", "top_above_the_reactants_eV": {"covered": {"rev-vdW-DF2": 2.43, "r²SCAN+rVV10": 2.56, "optB88-vdW": 2.54, "RPBE": 2.73, "range": "0.30 eV, 12% of their mean size (0.13 eV without RPBE)"}, "clean": {"rev-vdW-DF2": 1.37, "r²SCAN+rVV10": 1.46, "optB88-vdW": 1.24, "RPBE": 1.28}}, "top_above_the_products_eV": {"covered": {"rev-vdW-DF2": 0.69, "r²SCAN+rVV10": 0.84, "optB88-vdW": 0.81, "RPBE": 0.91, "range": "0.22 eV, 27% of their mean size (0.15 eV without RPBE)"}, "clean": {"rev-vdW-DF2": 0.43, "r²SCAN+rVV10": 0.59, "optB88-vdW": 0.4, "RPBE": 0.35}}, "reaction_energy_eV": {"covered": {"rev-vdW-DF2": 1.74, "r²SCAN+rVV10": 1.72, "optB88-vdW": 1.74, "RPBE": 1.82, "range": "0.10 eV, 6% of their mean size (0.02 eV without RPBE)", "signs": "agree"}, "clean": {"rev-vdW-DF2": 0.94, "r²SCAN+rVV10": 0.87, "optB88-vdW": 0.83, "RPBE": 0.93}}, "rise_of_the_top_from_the_clean_face_eV": {"rev-vdW-DF2": 1.79, "r²SCAN+rVV10": 1.92, "optB88-vdW": 1.85, "RPBE": 2.0, "range": "0.21 eV, 11% of their mean size (0.13 eV without RPBE)", "signs": "agree"}, "rates": {"about": "By transition-state theory, at kT/h over the highest in free energy of the top and the two sides, with no tunnelling, diffusion or count of equivalent paths. Where two fragments meet, a constant is per site, and is to be multiplied by both coverages. The adsorbate's atoms vibrate harmonically on a rigid slab, with imaginary modes and those under 50 cm⁻¹ raised to that, which understates the entropy of what is loosely bound. They leave out the layer's own vibrations and the entropy of its arrangements.", "°C": [200, 300, 400], "forward": {"rev-vdW-DF2_zero_point_change_to_the_top_eV": -0.07, "rev-vdW-DF2_prefactor_over_the_top_at_300_°C_per_s": "3.0e+12", "log10_rate_constant_per_s": {"rev-vdW-DF2": [-12.6, -8.2, -5.1], "r²SCAN+rVV10": [-14.1, -9.4, -6.2], "optB88-vdW": [-13.9, -9.2, -6.0], "RPBE": [-15.9, -10.9, -7.4], "range": [3.3, 2.7, 2.3], "range_without_RPBE": [1.5, 1.2, 1.1]}}, "backward": {"rev-vdW-DF2_zero_point_change_to_the_top_eV": -0.03, "rev-vdW-DF2_prefactor_over_the_top_at_300_°C_per_s": "2.2e+12", "log10_rate_constant_per_s": {"rev-vdW-DF2": [5.4, 6.6, 7.4], "r²SCAN+rVV10": [3.7, 5.2, 6.3], "optB88-vdW": [4.1, 5.5, 6.6], "RPBE": [3.0, 4.6, 5.8], "range": [2.4, 2.0, 1.6], "range_without_RPBE": [1.7, 1.4, 1.1]}}}, "in_rev-vdW-DF2": {"apart": {"CHCC*": "C to 2 Si; C to 1 Si", "CH*": "C to 3 Si", "C2*": "C to 1 Si (×2)"}, "along_the_path": {"before": {"eV_against_the_top_on_the_structures_mesh": -0.92, "parting_C2–C3_Å": 1.56, "bonded": "C to 3 Si; C to 2 Si (×2)"}, "top": {"eV_against_the_top_on_the_structures_mesh": 0.0, "parting_C2–C3_Å": 1.99, "bonded": "C to 3 Si (×2); C to 2 Si"}, "after": {"eV_against_the_top_on_the_structures_mesh": -1.76, "parting_C2–C3_Å": 2.97, "bonded": "C to 3 Si (×3)"}}, "at_the_top": {"bonds_to_the_slab_Å": {"C1–Si(l)": [1.89, 1.92, 2.22], "C2–Si(l)": [1.86, 1.87], "C3–Si(l)": [1.93, 2.01, 2.02]}, "own_bonds_Å": {"C1–C2": 1.42, "C3–H4": 1.1}, "bader_charge_e": -4.03, "bader_charges_e": {"C1": -1.37, "C2": -1.23, "C3": -1.54, "H4": 0.11}, "work_function_eV": {"the_layer_alone": 5.13, "with_it": 4.75}, "wavenumbers_cm-1": "382i 307 361 441 474 556 598 732 760 857 1198 2982", "structure_Å": "C1 0.00 0.00 2.54; C2 1.13 0.83 2.75; C3 2.31 -0.66 3.31; H4 2.47 -0.22 4.30; Si(l) 1.89 -0.18 1.40; Si(l) -1.71 0.27 1.73; Si(l) 0.56 -1.67 3.23; Si(l) 1.74 2.60 2.80; Si(l) 3.97 -1.17 2.46"}}, "notes_on_the_results": {"doubts": ["The top moves an atom of the slab or the layer by 0.98 Å, so it doesn't simply lie on the face as that was cut."]}, "run_times": ["a search for a fragment's layers with the learned potential PET-MAD (134 atoms): 4,875 s on 16 vCPUs (AMD EPYC).", "anneals by molecular dynamics, and relaxations with a learned potential, and not DFT (126 atoms): 145 s on one shared H100.", "relaxations with a learned potential, and not DFT (126 atoms): 2 s on one shared H100.", "rev-vdW-DF2 relaxation of a slab in our DFT code, 3 runs (126 atoms): 55 to 98 s each on 16 vCPUs (AMD EPYC).", "rev-vdW-DF2 single point on a slab in our DFT code, with a search for lower electronic states, 4 runs (126 to 130 atoms): 33 to 1,135 s each on 16 vCPUs (AMD EPYC, Intel Xeon).", "a search for a fragment's poses with the learned potential PET-MAD (130 atoms): 927 s on 16 vCPUs (AMD EPYC).", "a search for a step's saddles with the learned potential PET-MAD (130 atoms): 2,661 s on 16 vCPUs (AMD EPYC).", "rev-vdW-DF2 search for a saddle and its ends in our DFT code, with the learned potential PET-MAD choosing the steps (130 atoms): 1,214 s on 16 vCPUs (AMD EPYC).", "r²SCAN+rVV10 single point on a slab in our DFT code, with a search for lower electronic states, 2 runs (126 to 130 atoms): 168 to 220 s each on 16 vCPUs (AMD EPYC).", "optB88-vdW single point on a slab in our DFT code, with a search for lower electronic states, 2 runs (126 to 130 atoms): 64 to 151 s each on 16 vCPUs (AMD EPYC, Intel Xeon).", "RPBE single point on a slab in our DFT code, with a search for lower electronic states, 2 runs (126 to 130 atoms): 49 to 60 s each on 16 vCPUs (AMD EPYC).", "rev-vdW-DF2 force constants of an adsorbate by finite differences in our DFT code (130 atoms): 875 s on 16 vCPUs (Intel Xeon)."]}